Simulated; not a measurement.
{"formula": "NaMgRuCl6", "space_group": "P-31c", "property": "Bader charges", "method": {"name": "r²SCAN, with Bader's analysis of the density", "program": "our DFT code", "known_error": "In our tests on over 100 crystals, our DFT code's and VASP's mean charges of an element differed by 0.01 e in the median, and by about 0.3 e at most, in perchlorates, where our DFT code's match a calculation with all the electrons."}, "notes": ["A Bader charge is not an oxidation state: in a salt it's usually smaller, and in an alloy it also counts how the atoms share the space.", "Our own script averages the atoms' charges, and gives any maximum of the density on a bond between two like atoms of a non-metal or metalloid to those atoms.", "The remaining notes are on the crystal's structure and ground state.", "r²SCAN can choose the wrong magnetic order, or give one to a crystal that really has none."], "caution": "The crystal's structure or ground state is in some doubt; see the notes after the results.", "structure": {"cell": {"a": 6.296, "c": 12.118}, "sites": [["Na", "2b", 0, 0, 0], ["Mg", "2c", "1/3", "2/3", 0.25], ["Ru", "2d", "2/3", "1/3", 0.25], ["Cl", "12i", 0.0148, 0.3642, 0.6386]], "relaxed_in": "r²SCAN", "starting_structure": "a calculated one from the Alexandria database"}, "values": {"mean_charges_e": {"Na": 0.89, "Mg": 1.74, "Ru": 1.24, "Cl": -0.64}, "mean_basin_volumes_Å3": {"Na": 9.5, "Mg": 5.5, "Ru": 13.5, "Cl": 29.8}}, "ground_state": {"method": "r²SCAN", "program": "our DFT code", "energy_above_hull_meV_per_atom": 9, "magnetic_order": "antiferromagnetic"}, "notes_on_the_results": {"notes": ["The remaining notes are on the crystal's structure and ground state.", "Without a U, the gap in r²SCAN of a compound with moments on an open d shell can be several times too narrow.", "The ground state leaves out spin–orbit coupling, which is strong on Ru, and can change or remove the moments, and with them the order and any gap."]}, "run_times": {"this_property": ["Our DFT code, r²SCAN single point with Bader charges (36 atoms, 54 k-points, spin-polarised): 86 s on 16 vCPUs (Intel Xeon)."]}}